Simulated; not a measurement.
{"series": "O on the C site of 4H-SiC in a stack of SiO₂ on the polar faces of 4H-SiC, by its depth at interface 2, the C face, (000-1), of 4H-SiC under SiO₂", "what_changes": "its depth, and with it the local bonds and strain, and the potential of any built-in field, which in a glass is an accident of this small cell", "about": "These values are gathered from the members' own records, and the series may have further members that aren't given here. A pair of members is compared in the methods that have both. The methods disagree on it if two put it in opposite orders, each by more than any stated margin, and it's otherwise too close to tell if one is within that margin. Signs are counted likewise. A percentage is null where the mean size is within the margin. Agreement between methods doesn't show that they're right.", "quantities": [{"quantity": "the level +2/+1, in eV over the valence edge of 4H-SiC", "methods_and_checks": ["Plane-wave PAW DFT, with waves that fade out about a cutoff of 510 eV and end at 561, the one k-point (¼, ¼, ¼) and 0.01 eV of Gaussian smearing. The meta-GGA r²SCAN and the screened hybrid HSE06 each relaxed all the atoms, at a fixed lattice. Each cell is a periodic stack of 200 to 350 atoms or so, and a charge's images are corrected for in a model of layered dielectrics. Each charge has the lowest form that a search found near that site with the charge kept at the defect. Where a level lies outside the stack's gap, one of its charges is only metastable, and may lie several eV over a form that gives its carrier to the bands. A layer's band edges are calculated apart, in the same functional on a k-mesh, and lined up by the potential at its inner atoms. They are the bulk material's, and lack a thin layer's confinement, though a monolayer's are those of the lone sheet. A crystal's have r²SCAN's shift from spin–orbit coupling, which nothing else has, and a glass's lie in the tails of its bands. Against 10 measured levels of dangling bonds at Si and SiC under SiO₂, HSE06 was 0.58 eV off on average (28% of the gap). That failed our check, as it did no better between like cases than predicting no change. On Si its +1/0 levels were on average 0.31 eV too low (28%), and its 0/−1 levels 0.13 eV too high (12%). On SiC those of a C adatom over a second-layer C, which may not be the measured centre, were 2.01 eV too high (62%). On the hollow site, which was tried afterwards, its +1/0 level was 0.43 eV too low (13%), and its 0/−1 level 0.92 eV too high (28%). Against 46 measured levels of main-group defects in bulk crystals, placed in the middle of such stacks' channels, HSE06 gave a value for 43, and was 0.13 eV off on average (7% of the gap). That missed our marks, but beat predicting no change between like cases. Against 24 measured levels of transition metals placed likewise, HSE06 was 0.18 eV off on average (13% of the gap). That passed our check. Against 9 measured levels in insulators, which are less surely assigned, HSE06 gave a value for 7, and was 0.54 eV off on average (8% of the insulator's calculated gap), mostly too low. That missed our marks, but beat predicting no change between like cases. Against 36 measured valence offsets at insulators, HSE06 was 0.73 eV off on average (36% of their size), mostly too low. That missed our marks, but beat predicting no change between like cases. HSE06's isotropic hyperfine couplings were a median of 22% from 9 measured ones. That missed our marks, but beat predicting no change between like cases."], "members": [{"member": "0.1 Å into the amorphous SiO₂ from interface 2, the C face, (000-1), of 4H-SiC under SiO₂ (at C8, which was bonded to four Si)", "HSE06": 1.7, "HISS": 1.97, "TASK": 1.57, "r²SCAN": 1.29}, {"member": "3.6 Å into the 4H-SiC from interface 2, the C face, (000-1), of 4H-SiC under SiO₂ (at C35, which was bonded to four Si)", "note": "In HSE06 these two charges are never the lowest together. In charge +1 the atoms ended in different forms in HSE06 and r²SCAN, so part of their difference is one of structure. In HSE06's charge −1 the unpaired carrier is diffuse, with 42% of its spin near the defect and at most 9% on any atom, and the level 0/−1 lies near or past a band edge. So that may be a shallow state which this small cell confines, and whose depth it can't give.", "HSE06": 1.6, "HISS": 1.93, "TASK": 1.39, "r²SCAN": 1.08}, {"member": "6.2 Å into the 4H-SiC from interface 2, the C face, (000-1), of 4H-SiC under SiO₂ (at C69, which was bonded to four Si)", "HSE06": 2.08, "HISS": 2.39, "TASK": 1.99, "r²SCAN": 1.68}], "agreement": {"margin": 0.05, "HISS against HSE06": {"on_each_member's_sign": {"agree": 3, "disagree": 0}, "on_each_pair's_order": {"agree": 2, "disagree": 0, "too_close_to_tell": 1}, "mean_difference": 0.303, "mean_absolute_difference_as_percent_of_the_mean_size": 16.9, "mean_absolute_difference_in_changes_between_members_as_percent_of_their_mean_size": 12.5}, "TASK against HSE06": {"on_each_member's_sign": {"agree": 3, "disagree": 0}, "on_each_pair's_order": {"agree": 3, "disagree": 0}, "mean_difference": -0.143, "mean_absolute_difference_as_percent_of_the_mean_size": 8.0, "mean_absolute_difference_in_changes_between_members_as_percent_of_their_mean_size": 25.0}, "r²SCAN against HSE06": {"on_each_member's_sign": {"agree": 3, "disagree": 0}, "on_each_pair's_order": {"agree": 3, "disagree": 0}, "mean_difference": -0.443, "mean_absolute_difference_as_percent_of_the_mean_size": 24.7, "mean_absolute_difference_in_changes_between_members_as_percent_of_their_mean_size": 25.0}}}, {"quantity": "the level +1/0, in eV over the valence edge of 4H-SiC", "methods_and_checks": ["Plane-wave PAW DFT, with waves that fade out about a cutoff of 510 eV and end at 561, the one k-point (¼, ¼, ¼) and 0.01 eV of Gaussian smearing. The meta-GGA r²SCAN and the screened hybrid HSE06 each relaxed all the atoms, at a fixed lattice. Each cell is a periodic stack of 200 to 350 atoms or so, and a charge's images are corrected for in a model of layered dielectrics. Each charge has the lowest form that a search found near that site with the charge kept at the defect. Where a level lies outside the stack's gap, one of its charges is only metastable, and may lie several eV over a form that gives its carrier to the bands. A layer's band edges are calculated apart, in the same functional on a k-mesh, and lined up by the potential at its inner atoms. They are the bulk material's, and lack a thin layer's confinement, though a monolayer's are those of the lone sheet. A crystal's have r²SCAN's shift from spin–orbit coupling, which nothing else has, and a glass's lie in the tails of its bands. Against 10 measured levels of dangling bonds at Si and SiC under SiO₂, HSE06 was 0.58 eV off on average (28% of the gap). That failed our check, as it did no better between like cases than predicting no change. On Si its +1/0 levels were on average 0.31 eV too low (28%), and its 0/−1 levels 0.13 eV too high (12%). On SiC those of a C adatom over a second-layer C, which may not be the measured centre, were 2.01 eV too high (62%). On the hollow site, which was tried afterwards, its +1/0 level was 0.43 eV too low (13%), and its 0/−1 level 0.92 eV too high (28%). Against 46 measured levels of main-group defects in bulk crystals, placed in the middle of such stacks' channels, HSE06 gave a value for 43, and was 0.13 eV off on average (7% of the gap). That missed our marks, but beat predicting no change between like cases. Against 24 measured levels of transition metals placed likewise, HSE06 was 0.18 eV off on average (13% of the gap). That passed our check. Against 9 measured levels in insulators, which are less surely assigned, HSE06 gave a value for 7, and was 0.54 eV off on average (8% of the insulator's calculated gap), mostly too low. That missed our marks, but beat predicting no change between like cases. Against 36 measured valence offsets at insulators, HSE06 was 0.73 eV off on average (36% of their size), mostly too low. That missed our marks, but beat predicting no change between like cases. HSE06's isotropic hyperfine couplings were a median of 22% from 9 measured ones. That missed our marks, but beat predicting no change between like cases."], "members": [{"member": "0.1 Å into the amorphous SiO₂ from interface 2, the C face, (000-1), of 4H-SiC under SiO₂ (at C8, which was bonded to four Si)", "HSE06": 1.83, "HISS": 2.14, "TASK": 1.67, "r²SCAN": 1.49}, {"member": "3.6 Å into the 4H-SiC from interface 2, the C face, (000-1), of 4H-SiC under SiO₂ (at C35, which was bonded to four Si)", "note": "In HSE06 these two charges are never the lowest together. In charge +1 the atoms ended in different forms in HSE06 and r²SCAN, so part of their difference is one of structure. In HSE06's charge −1 the unpaired carrier is diffuse, with 42% of its spin near the defect and at most 9% on any atom, and the level 0/−1 lies near or past a band edge. So that may be a shallow state which this small cell confines, and whose depth it can't give.", "HSE06": 1.35, "HISS": 1.62, "TASK": 0.47, "r²SCAN": 0.87}, {"member": "6.2 Å into the 4H-SiC from interface 2, the C face, (000-1), of 4H-SiC under SiO₂ (at C69, which was bonded to four Si)", "HSE06": 2.38, "HISS": 2.78, "TASK": 2.25, "r²SCAN": 2.05}], "agreement": {"margin": 0.05, "HISS against HSE06": {"on_each_member's_sign": {"agree": 3, "disagree": 0}, "on_each_pair's_order": {"agree": 3, "disagree": 0}, "mean_difference": 0.327, "mean_absolute_difference_as_percent_of_the_mean_size": 17.6, "mean_absolute_difference_in_changes_between_members_as_percent_of_their_mean_size": 12.6}, "TASK against HSE06": {"on_each_member's_sign": {"agree": 3, "disagree": 0}, "on_each_pair's_order": {"agree": 3, "disagree": 0}, "mean_difference": -0.39, "mean_absolute_difference_as_percent_of_the_mean_size": 21.0, "mean_absolute_difference_in_changes_between_members_as_percent_of_their_mean_size": 72.8}, "r²SCAN against HSE06": {"on_each_member's_sign": {"agree": 3, "disagree": 0}, "on_each_pair's_order": {"agree": 3, "disagree": 0}, "mean_difference": -0.383, "mean_absolute_difference_as_percent_of_the_mean_size": 20.7, "mean_absolute_difference_in_changes_between_members_as_percent_of_their_mean_size": 14.6}}}, {"quantity": "the formation energy of charge +2, in eV, with atoms exchanged with their elements and the Fermi level at the valence edge of 4H-SiC", "methods_and_checks": ["Plane-wave PAW DFT, with waves that fade out about a cutoff of 510 eV and end at 561, the one k-point (¼, ¼, ¼) and 0.01 eV of Gaussian smearing. The meta-GGA r²SCAN and the screened hybrid HSE06 each relaxed all the atoms, at a fixed lattice. Each cell is a periodic stack of 200 to 350 atoms or so, and a charge's images are corrected for in a model of layered dielectrics. Each charge has the lowest form that a search found near that site with the charge kept at the defect. Where a level lies outside the stack's gap, one of its charges is only metastable, and may lie several eV over a form that gives its carrier to the bands. A layer's band edges are calculated apart, in the same functional on a k-mesh, and lined up by the potential at its inner atoms. They are the bulk material's, and lack a thin layer's confinement, though a monolayer's are those of the lone sheet. A crystal's have r²SCAN's shift from spin–orbit coupling, which nothing else has, and a glass's lie in the tails of its bands. Against 10 measured levels of dangling bonds at Si and SiC under SiO₂, HSE06 was 0.58 eV off on average (28% of the gap). That failed our check, as it did no better between like cases than predicting no change. On Si its +1/0 levels were on average 0.31 eV too low (28%), and its 0/−1 levels 0.13 eV too high (12%). On SiC those of a C adatom over a second-layer C, which may not be the measured centre, were 2.01 eV too high (62%). On the hollow site, which was tried afterwards, its +1/0 level was 0.43 eV too low (13%), and its 0/−1 level 0.92 eV too high (28%). Against 46 measured levels of main-group defects in bulk crystals, placed in the middle of such stacks' channels, HSE06 gave a value for 43, and was 0.13 eV off on average (7% of the gap). That missed our marks, but beat predicting no change between like cases. Against 24 measured levels of transition metals placed likewise, HSE06 was 0.18 eV off on average (13% of the gap). That passed our check. Against 9 measured levels in insulators, which are less surely assigned, HSE06 gave a value for 7, and was 0.54 eV off on average (8% of the insulator's calculated gap), mostly too low. That missed our marks, but beat predicting no change between like cases. Against 36 measured valence offsets at insulators, HSE06 was 0.73 eV off on average (36% of their size), mostly too low. That missed our marks, but beat predicting no change between like cases. HSE06's isotropic hyperfine couplings were a median of 22% from 9 measured ones. That missed our marks, but beat predicting no change between like cases."], "members": [{"member": "0.1 Å into the amorphous SiO₂ from interface 2, the C face, (000-1), of 4H-SiC under SiO₂ (at C8, which was bonded to four Si)", "HSE06": -3.85, "HISS": -4.5, "r²SCAN": -3.19}, {"member": "3.6 Å into the 4H-SiC from interface 2, the C face, (000-1), of 4H-SiC under SiO₂ (at C35, which was bonded to four Si)", "note": "In charge +1 the atoms ended in different forms in HSE06 and r²SCAN, so part of their difference is one of structure. In HSE06's charge −1 the unpaired carrier is diffuse, with 42% of its spin near the defect and at most 9% on any atom, and the level 0/−1 lies near or past a band edge. So that may be a shallow state which this small cell confines, and whose depth it can't give.", "HSE06": -4.02, "HISS": -4.72, "r²SCAN": -3.43}, {"member": "6.2 Å into the 4H-SiC from interface 2, the C face, (000-1), of 4H-SiC under SiO₂ (at C69, which was bonded to four Si)", "HSE06": -4.09, "HISS": -4.77, "r²SCAN": -3.45}], "agreement": {"margin": 0.05, "all methods": {"on_each_member's_sign": {"agree": 3, "disagree": 0}, "on_each_pair's_order": {"agree": 2, "disagree": 0, "too_close_to_tell": 1}}, "HISS against HSE06": {"on_each_member's_sign": {"agree": 3, "disagree": 0}, "on_each_pair's_order": {"agree": 2, "disagree": 0, "too_close_to_tell": 1}, "mean_difference": -0.677, "mean_absolute_difference_as_percent_of_the_mean_size": 17.0, "mean_absolute_difference_in_changes_between_members_as_percent_of_their_mean_size": 20.8}, "r²SCAN against HSE06": {"on_each_member's_sign": {"agree": 3, "disagree": 0}, "on_each_pair's_order": {"agree": 2, "disagree": 0, "too_close_to_tell": 1}, "mean_difference": 0.63, "mean_absolute_difference_as_percent_of_the_mean_size": 15.8, "mean_absolute_difference_in_changes_between_members_as_percent_of_their_mean_size": 29.2}}}, {"quantity": "the formation energy of charge +1, in eV, with atoms exchanged with their elements and the Fermi level at the valence edge of 4H-SiC", "methods_and_checks": ["Plane-wave PAW DFT, with waves that fade out about a cutoff of 510 eV and end at 561, the one k-point (¼, ¼, ¼) and 0.01 eV of Gaussian smearing. The meta-GGA r²SCAN and the screened hybrid HSE06 each relaxed all the atoms, at a fixed lattice. Each cell is a periodic stack of 200 to 350 atoms or so, and a charge's images are corrected for in a model of layered dielectrics. Each charge has the lowest form that a search found near that site with the charge kept at the defect. Where a level lies outside the stack's gap, one of its charges is only metastable, and may lie several eV over a form that gives its carrier to the bands. A layer's band edges are calculated apart, in the same functional on a k-mesh, and lined up by the potential at its inner atoms. They are the bulk material's, and lack a thin layer's confinement, though a monolayer's are those of the lone sheet. A crystal's have r²SCAN's shift from spin–orbit coupling, which nothing else has, and a glass's lie in the tails of its bands. Against 10 measured levels of dangling bonds at Si and SiC under SiO₂, HSE06 was 0.58 eV off on average (28% of the gap). That failed our check, as it did no better between like cases than predicting no change. On Si its +1/0 levels were on average 0.31 eV too low (28%), and its 0/−1 levels 0.13 eV too high (12%). On SiC those of a C adatom over a second-layer C, which may not be the measured centre, were 2.01 eV too high (62%). On the hollow site, which was tried afterwards, its +1/0 level was 0.43 eV too low (13%), and its 0/−1 level 0.92 eV too high (28%). Against 46 measured levels of main-group defects in bulk crystals, placed in the middle of such stacks' channels, HSE06 gave a value for 43, and was 0.13 eV off on average (7% of the gap). That missed our marks, but beat predicting no change between like cases. Against 24 measured levels of transition metals placed likewise, HSE06 was 0.18 eV off on average (13% of the gap). That passed our check. Against 9 measured levels in insulators, which are less surely assigned, HSE06 gave a value for 7, and was 0.54 eV off on average (8% of the insulator's calculated gap), mostly too low. That missed our marks, but beat predicting no change between like cases. Against 36 measured valence offsets at insulators, HSE06 was 0.73 eV off on average (36% of their size), mostly too low. That missed our marks, but beat predicting no change between like cases. HSE06's isotropic hyperfine couplings were a median of 22% from 9 measured ones. That missed our marks, but beat predicting no change between like cases."], "members": [{"member": "0.1 Å into the amorphous SiO₂ from interface 2, the C face, (000-1), of 4H-SiC under SiO₂ (at C8, which was bonded to four Si)", "HSE06": -2.15, "HISS": -2.53, "r²SCAN": -1.9}, {"member": "3.6 Å into the 4H-SiC from interface 2, the C face, (000-1), of 4H-SiC under SiO₂ (at C35, which was bonded to four Si)", "note": "In charge +1 the atoms ended in different forms in HSE06 and r²SCAN, so part of their difference is one of structure. In HSE06's charge −1 the unpaired carrier is diffuse, with 42% of its spin near the defect and at most 9% on any atom, and the level 0/−1 lies near or past a band edge. So that may be a shallow state which this small cell confines, and whose depth it can't give.", "HSE06": -2.42, "HISS": -2.79, "r²SCAN": -2.35}, {"member": "6.2 Å into the 4H-SiC from interface 2, the C face, (000-1), of 4H-SiC under SiO₂ (at C69, which was bonded to four Si)", "HSE06": -2.01, "HISS": -2.38, "r²SCAN": -1.77}], "agreement": {"margin": 0.05, "all methods": {"on_each_member's_sign": {"agree": 3, "disagree": 0}, "on_each_pair's_order": {"agree": 3, "disagree": 0}}, "HISS against HSE06": {"on_each_member's_sign": {"agree": 3, "disagree": 0}, "on_each_pair's_order": {"agree": 3, "disagree": 0}, "mean_difference": -0.373, "mean_absolute_difference_as_percent_of_the_mean_size": 17.0, "mean_absolute_difference_in_changes_between_members_as_percent_of_their_mean_size": 2.4}, "r²SCAN against HSE06": {"on_each_member's_sign": {"agree": 3, "disagree": 0}, "on_each_pair's_order": {"agree": 3, "disagree": 0}, "mean_difference": 0.187, "mean_absolute_difference_as_percent_of_the_mean_size": 8.5, "mean_absolute_difference_in_changes_between_members_as_percent_of_their_mean_size": 43.9}}}, {"quantity": "the formation energy of charge 0, in eV, with atoms exchanged with their elements", "methods_and_checks": ["Plane-wave PAW DFT, with waves that fade out about a cutoff of 510 eV and end at 561, the one k-point (¼, ¼, ¼) and 0.01 eV of Gaussian smearing. The meta-GGA r²SCAN and the screened hybrid HSE06 each relaxed all the atoms, at a fixed lattice. Each cell is a periodic stack of 200 to 350 atoms or so, and a charge's images are corrected for in a model of layered dielectrics. Each charge has the lowest form that a search found near that site with the charge kept at the defect. Where a level lies outside the stack's gap, one of its charges is only metastable, and may lie several eV over a form that gives its carrier to the bands. A layer's band edges are calculated apart, in the same functional on a k-mesh, and lined up by the potential at its inner atoms. They are the bulk material's, and lack a thin layer's confinement, though a monolayer's are those of the lone sheet. A crystal's have r²SCAN's shift from spin–orbit coupling, which nothing else has, and a glass's lie in the tails of its bands. Against 10 measured levels of dangling bonds at Si and SiC under SiO₂, HSE06 was 0.58 eV off on average (28% of the gap). That failed our check, as it did no better between like cases than predicting no change. On Si its +1/0 levels were on average 0.31 eV too low (28%), and its 0/−1 levels 0.13 eV too high (12%). On SiC those of a C adatom over a second-layer C, which may not be the measured centre, were 2.01 eV too high (62%). On the hollow site, which was tried afterwards, its +1/0 level was 0.43 eV too low (13%), and its 0/−1 level 0.92 eV too high (28%). Against 46 measured levels of main-group defects in bulk crystals, placed in the middle of such stacks' channels, HSE06 gave a value for 43, and was 0.13 eV off on average (7% of the gap). That missed our marks, but beat predicting no change between like cases. Against 24 measured levels of transition metals placed likewise, HSE06 was 0.18 eV off on average (13% of the gap). That passed our check. Against 9 measured levels in insulators, which are less surely assigned, HSE06 gave a value for 7, and was 0.54 eV off on average (8% of the insulator's calculated gap), mostly too low. That missed our marks, but beat predicting no change between like cases. Against 36 measured valence offsets at insulators, HSE06 was 0.73 eV off on average (36% of their size), mostly too low. That missed our marks, but beat predicting no change between like cases. HSE06's isotropic hyperfine couplings were a median of 22% from 9 measured ones. That missed our marks, but beat predicting no change between like cases."], "members": [{"member": "0.1 Å into the amorphous SiO₂ from interface 2, the C face, (000-1), of 4H-SiC under SiO₂ (at C8, which was bonded to four Si)", "HSE06": -0.32, "HISS": -0.39, "r²SCAN": -0.42}, {"member": "3.6 Å into the 4H-SiC from interface 2, the C face, (000-1), of 4H-SiC under SiO₂ (at C35, which was bonded to four Si)", "note": "In charge +1 the atoms ended in different forms in HSE06 and r²SCAN, so part of their difference is one of structure. In HSE06's charge −1 the unpaired carrier is diffuse, with 42% of its spin near the defect and at most 9% on any atom, and the level 0/−1 lies near or past a band edge. So that may be a shallow state which this small cell confines, and whose depth it can't give.", "HSE06": -1.07, "HISS": -1.17, "r²SCAN": -1.48}, {"member": "6.2 Å into the 4H-SiC from interface 2, the C face, (000-1), of 4H-SiC under SiO₂ (at C69, which was bonded to four Si)", "HSE06": 0.37, "HISS": 0.4, "r²SCAN": 0.28}], "agreement": {"margin": 0.05, "all methods": {"on_each_member's_sign": {"agree": 3, "disagree": 0}, "on_each_pair's_order": {"agree": 3, "disagree": 0}}, "HISS against HSE06": {"on_each_member's_sign": {"agree": 3, "disagree": 0}, "on_each_pair's_order": {"agree": 3, "disagree": 0}, "mean_difference": -0.0467, "mean_absolute_difference_as_percent_of_the_mean_size": 11.4, "mean_absolute_difference_in_changes_between_members_as_percent_of_their_mean_size": 9.0}, "r²SCAN against HSE06": {"on_each_member's_sign": {"agree": 3, "disagree": 0}, "on_each_pair's_order": {"agree": 3, "disagree": 0}, "mean_difference": -0.2, "mean_absolute_difference_as_percent_of_the_mean_size": 34.1, "mean_absolute_difference_in_changes_between_members_as_percent_of_their_mean_size": 22.2}}}]}